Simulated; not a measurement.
{"material": "amorphous SiO₂/largely crystalline HfO₂ with an oxide layer of 75% Ti and 25% Mg", "family": "dipole layers between amorphous silica and largely crystalline hafnia", "design": {"dopant": "Mg", "codopant": "Ti", "share": 75}, "added_cations_1e14_per_cm2": {"Mg": 1.81, "Ti": 5.44}, "method": "Learned potentials made this structure. NEP89 quenched the two films, and PET-MAD relaxed them, and then, with every mass set to 25 u, melted the middle of the stack at 5000 K, held it at 3200 K for 4.5 ps, cooled it to 1400 K in 9 ps and then to 100 K, and relaxed it. r²SCAN at 500 eV (PAW, Γ point, dipole correction) then relaxed it for up to 12 steps, towards 0.12 eV/Å. Atoms tagged 0 stayed where the potentials put them, and those tagged 2 moved as one body. The undoped stacks' and crystalline oxides' values were calculated beforehand in the DFT code, with the same PAW files. A threshold shift is the vacuum step of a blank, which is the same stack with a layer of HfO₂, less this stack's.", "check_against_measurements": "This method missed its check: for six elements, differences between mean shifts were 0.32 V off, where 0.25 was allowed and predicting no change gives 0.44. That supports a large change's direction, and not its size. The other quantities are unchecked. Measured with Ti alone, in other stacks: about +0.25 V for 1 nm of its oxide (Maeng et al., Applied Physics Letters 96, 082905, 2010).", "limits": "There is no silicon channel, gate metal or fixed charge, and the layer was put at the interface by hand. The potentials have no explicit long-range electrostatics. PET-MAD's energies favour large dipoles more than r²SCAN's do, so it probably exaggerates differences between layers. The slab's free faces can set its gap. The melt's height is fixed by an assumed volume for each oxide, which the added thickness mostly repeats.", "note": "This is one small glass. Its step scatters from glass to glass by 0.6 to 1.2 V, depending on the layer, so only the mean of many is a prediction. A state's shares are as the DFT code divides it among the atoms, and another division would give other shares.", "zero_of_the_shifts": "The blank only adds HfO₂ to HfO₂, which should shift nothing, yet its vacuum step lies 0.26 ± 0.05 V from that of the stack with no layer, for an unknown cause. So the zero of these shifts is unsure by about that much, and those from the blank were mostly more negative than the measured ones. This layer's mean shift is negative from the blank and positive from the stack with no layer, so the calculation doesn't show which way it moves a threshold.", "threshold_shift_of_all_cells_V": {"mean": -0.209, "standard_error": 0.064, "cells": 125, "mean_from_the_stack_with_no_layer": 0.057}, "r2SCAN": {"vacuum_step_hafnia_less_silica_eV": -1.224, "slab_gap_eV": 2.895, "highest_filled_state_shares": {"Si": 0.0, "O": 0.95, "Hf": 0.04, "Ti": 0.01, "Mg": 0.0}, "lowest_empty_state_shares": {"Si": 0.0, "O": 0.22, "Hf": 0.02, "Ti": 0.75, "Mg": 0.0}, "threshold_shift_V": -0.023, "largest_force_left_eV_per_angstrom": 0.07, "dopants": {"Mg": {"effective_coordination_number": 3.84, "oxygen_bond_angstrom": 2.015, "share_of_its_oxygens_on_Si": 0.57, "share_of_its_oxygens_on_Hf": 0.43}, "Ti": {"effective_coordination_number": 4.96, "oxygen_bond_angstrom": 1.916, "share_of_its_oxygens_on_Si": 0.33, "share_of_its_oxygens_on_Hf": 0.62}}, "Si_O_Si_bridges": 41, "oxygens_on_one_Si": 14, "O_O_bonds": 0}, "structure_from_the_learned_potentials": {"cell_angstrom": [10.5, 10.5, 29.0], "elements": "Si O O O O O O Si O Si O O Si O Si Si O O O O O O O Si O Si Si Si O Si O O Si O Si O O O Si Si O O O O O O Si Si O O O O O O Si Si O O O O O Si Si O O O O Si O Si O Si Hf O O Hf O O Hf Hf Hf O O Hf O O Hf O O O O O O Hf Hf O O Hf O O O O O O O O Hf O O Hf O O Hf Hf O O Hf O O O O O O Hf O Hf O O O Hf O O O Hf Hf Hf Hf O O O O O Hf Hf O O Ti O O O Mg O O O O Mg Ti O O Ti Ti O Ti Ti O O", "tags": "1110101010101110100110010101011000111110100101100001110011010011010000012111122211122211212122121112111211122212212212112221211112122121212122221111111111111111111111", "positions_angstrom": [[7.587, 0.894, 11.197], [3.117, 9.495, 11.263], [10.221, 3.83, 11.754], [4.388, 4.452, 6.28], [2.023, 7.191, 11.961], [7.135, 4.186, 6.212], [4.586, 6.907, 14.901], [8.097, 5.47, 6.588], [8.805, 10.398, 10.773], [2.338, 1.19, 6.024], [6.575, 1.35, 10.001], [5.652, 2.505, 7.657], [5.5, 7.459, 9.832], [1.901, 9.194, 13.78], [8.607, 3.694, 11.762], [0.326, 8.301, 8.649], [7.892, 8.28, 11.968], [5.387, 7.601, 8.257], [7.51, 8.94, 7.19], [5.39, 8.481, 13.083], [2.793, 6.366, 17.119], [2.685, 3.723, 7.992], [7.8, 0.941, 7.781], [1.035, 2.976, 11.287], [9.202, 10.196, 5.635], [6.444, 9.032, 12.022], [0.176, 9.542, 5.966], [1.083, 7.995, 13.124], [9.549, 5.746, 5.887], [7.579, 9.669, 16.145], [10.378, 8.639, 12.262], [5.148, 8.707, 5.995], [6.307, 1.23, 8.429], [0.181, 9.492, 7.581], [2.733, 8.035, 10.709], [0.845, 6.665, 14.059], [4.531, 3.238, 15.582], [6.863, 2.565, 14.643], [7.326, 5.208, 9.323], [5.132, 10.328, 6.252], [5.313, 4.015, 12.982], [1.743, 5.409, 6.052], [5.978, 4.854, 8.493], [1.114, 1.376, 11.687], [0.517, 6.892, 7.859], [3.226, 1.664, 9.912], [6.634, 4.019, 13.847], [0.481, 6.482, 6.285], [0.49, 7.967, 5.499], [2.345, 2.781, 5.566], [3.814, 0.568, 5.706], [3.996, 7.088, 10.341], [1.709, 8.358, 9.508], [8.257, 2.139, 11.912], [2.765, 4.144, 6.421], [6.256, 7.944, 6.927], [7.934, 4.187, 10.388], [4.319, 9.418, 15.455], [8.501, 5.274, 8.163], [6.433, 0.363, 16.325], [6.557, 0.323, 5.589], [7.849, 10.387, 6.52], [5.27, 8.329, 14.695], [9.626, 8.207, 9.751], [1.267, 0.123, 5.394], [1.023, 2.918, 9.653], [5.297, 0.058, 7.877], [2.272, 2.344, 8.737], [1.971, 1.234, 7.607], [5.749, 4.013, 7.103], [7.004, 6.656, 6.308], [9.191, 8.868, 11.183], [9.968, 2.227, 23.171], [8.942, 10.403, 15.661], [8.222, 5.642, 18.321], [9.623, 5.885, 19.751], [6.814, 8.564, 15.227], [3.57, 3.976, 23.597], [2.128, 7.475, 22.076], [4.719, 5.724, 23.163], [0.743, 3.37, 18.581], [7.369, 3.127, 17.303], [3.345, 4.031, 17.609], [9.966, 5.726, 23.179], [5.968, 5.725, 21.578], [6.01, 0.474, 23.545], [8.208, 2.438, 19.2], [2.218, 3.835, 19.97], [8.819, 7.478, 23.606], [0.786, 5.461, 18.649], [8.822, 0.483, 23.605], [7.939, 0.529, 19.869], [8.82, 3.975, 23.601], [4.717, 9.222, 23.169], [8.622, 9.131, 19.316], [0.718, 9.22, 21.594], [5.821, 5.57, 17.419], [3.773, 2.401, 19.392], [4.67, 7.012, 19.482], [0.761, 3.978, 23.544], [7.568, 7.398, 20.009], [9.675, 3.747, 19.808], [5.064, 1.722, 18.007], [3.246, 9.223, 21.782], [3.6, 1.087, 16.112], [9.34, 5.166, 15.927], [3.058, 5.676, 19.076], [8.497, 2.228, 21.782], [0.762, 0.476, 23.544], [7.383, 7.477, 22.072], [3.406, 0.494, 20.088], [3.57, 7.474, 23.596], [9.969, 9.226, 23.181], [6.228, 5.694, 19.384], [8.496, 9.229, 21.794], [3.242, 5.725, 21.78], [4.115, 9.006, 19.782], [0.725, 2.225, 21.588], [3.38, 1.138, 13.23], [0.952, 3.744, 16.618], [0.716, 5.729, 21.592], [3.249, 2.224, 21.787], [6.011, 3.981, 23.544], [0.01, 0.613, 16.622], [3.571, 0.473, 23.6], [0.858, 5.741, 15.988], [7.177, 3.955, 20.016], [2.121, 1.914, 18.077], [6.552, 5.042, 15.141], [7.384, 0.478, 22.077], [4.624, 4.376, 19.664], [8.495, 5.728, 21.791], [6.01, 7.471, 23.54], [4.345, 5.33, 16.029], [7.381, 3.978, 22.072], [1.23, 8.463, 18.093], [4.717, 2.225, 23.176], [2.302, 7.612, 19.831], [5.971, 2.231, 21.593], [10.142, 7.774, 19.482], [0.76, 7.477, 23.554], [5.971, 9.221, 21.587], [2.132, 3.974, 22.071], [2.134, 0.474, 22.073], [7.915, 8.94, 17.539], [2.602, 4.65, 14.84], [7.748, 4.953, 16.642], [9.765, 2.009, 17.946], [2.26, 3.726, 12.074], [0.302, 7.408, 16.783], [2.042, 5.399, 13.027], [10.371, 9.959, 18.352], [7.989, 4.442, 13.039], [3.191, 9.316, 18.018], [1.341, 1.523, 15.26], [3.711, 3.11, 13.449], [2.519, 0.043, 14.933], [5.581, 9.655, 18.615], [5.844, 8.874, 10.526], [2.666, 2.796, 16.359], [4.626, 10.333, 17.24], [1.461, 9.758, 16.312], [2.817, 0.756, 11.531], [6.059, 2.231, 16.23], [6.667, 0.114, 12.278], [6.764, 6.486, 10.164]]}, "structure_after_r2SCAN": {"cell_angstrom": [10.5, 10.5, 29.0], "elements": "Si O O O O O O Si O Si O O Si O Si Si O O O O O O O Si O Si Si Si O Si O O Si O Si O O O Si Si O O O O O O Si Si O O O O O O Si Si O O O O O Si Si O O O O Si O Si O Si Hf O O Hf O O Hf Hf Hf O O Hf O O Hf O O O O O O Hf Hf O O Hf O O O O O O O O Hf O O Hf O O Hf Hf O O Hf O O O O O O Hf O Hf O O O Hf O O O Hf Hf Hf Hf O O O O O Hf Hf O O Ti O O O Mg O O O O Mg Ti O O Ti Ti O Ti Ti O O", "tags": "1110101010101110100110010101011000111110100101100001110011010011010000012111122211122211212122121112111211122212212212112221211112122121212122221111111111111111111111", "positions_angstrom": [[7.588, 0.967, 11.186], [3.168, 9.576, 11.174], [10.216, 3.9, 11.716], [4.388, 4.452, 6.28], [2.014, 7.317, 11.923], [7.135, 4.186, 6.212], [4.434, 7.176, 14.81], [8.097, 5.47, 6.588], [8.774, 10.458, 10.716], [2.338, 1.19, 6.024], [6.566, 1.41, 9.996], [5.652, 2.505, 7.657], [5.528, 7.49, 9.829], [1.895, 9.398, 13.649], [8.606, 3.749, 11.734], [0.326, 8.301, 8.649], [7.879, 8.352, 11.962], [5.387, 7.601, 8.257], [7.51, 8.94, 7.19], [5.285, 8.616, 12.958], [2.657, 6.619, 16.949], [2.685, 3.723, 7.992], [7.8, 0.941, 7.781], [1.022, 3.036, 11.239], [9.202, 10.196, 5.635], [6.433, 9.114, 11.97], [0.176, 9.542, 5.966], [1.082, 8.166, 13.051], [9.549, 5.746, 5.887], [7.443, 9.955, 15.98], [10.366, 8.784, 12.202], [5.148, 8.707, 5.995], [6.307, 1.23, 8.429], [0.181, 9.492, 7.581], [2.764, 8.108, 10.668], [0.801, 6.865, 13.998], [4.444, 3.469, 15.403], [6.805, 2.807, 14.53], [7.323, 5.217, 9.314], [5.132, 10.328, 6.252], [5.304, 4.21, 12.786], [1.743, 5.409, 6.052], [5.978, 4.854, 8.493], [1.113, 1.451, 11.68], [0.517, 6.892, 7.859], [3.242, 1.728, 9.914], [6.582, 4.239, 13.71], [0.481, 6.482, 6.285], [0.49, 7.967, 5.499], [2.345, 2.781, 5.566], [3.814, 0.568, 5.706], [4.024, 7.142, 10.351], [1.725, 8.385, 9.471], [8.266, 2.195, 11.928], [2.765, 4.144, 6.421], [6.256, 7.944, 6.927], [7.927, 4.168, 10.346], [4.201, 9.702, 15.311], [8.501, 5.274, 8.163], [6.301, 0.643, 16.186], [6.557, 0.323, 5.589], [7.849, 10.387, 6.52], [5.134, 8.582, 14.571], [9.616, 8.23, 9.739], [1.267, 0.123, 5.394], [0.992, 2.915, 9.611], [5.297, 0.058, 7.877], [2.272, 2.344, 8.737], [1.971, 1.234, 7.607], [5.749, 4.013, 7.103], [7.004, 6.656, 6.308], [9.162, 8.936, 11.143], [9.756, 2.566, 22.981], [8.794, 10.7, 15.483], [8.055, 5.967, 18.164], [9.467, 6.205, 19.57], [6.682, 8.837, 15.077], [3.358, 4.315, 23.407], [1.915, 7.814, 21.886], [4.506, 6.063, 22.974], [0.575, 3.663, 18.4], [7.232, 3.444, 17.162], [3.224, 4.284, 17.432], [9.754, 6.066, 22.989], [5.756, 6.064, 21.389], [5.798, 0.813, 23.355], [8.056, 2.774, 19.05], [2.038, 4.18, 19.782], [8.606, 7.817, 23.416], [0.591, 5.762, 18.39], [8.609, 0.822, 23.416], [7.766, 0.866, 19.688], [8.607, 4.314, 23.411], [4.504, 9.561, 22.979], [8.45, 9.469, 19.153], [0.505, 9.559, 21.404], [5.684, 5.87, 17.241], [3.613, 2.739, 19.198], [4.495, 7.339, 19.272], [0.549, 4.317, 23.354], [7.376, 7.744, 19.825], [9.519, 4.083, 19.641], [4.934, 2.021, 17.854], [3.033, 9.562, 21.592], [3.432, 1.363, 15.994], [9.216, 5.456, 15.817], [2.897, 6.0, 18.91], [8.285, 2.567, 21.592], [0.549, 0.816, 23.354], [7.171, 7.816, 21.882], [3.272, 0.831, 19.91], [3.357, 7.814, 23.406], [9.756, 9.565, 22.991], [6.064, 6.037, 19.197], [8.284, 9.568, 21.605], [3.03, 6.064, 21.59], [3.945, 9.33, 19.615], [0.512, 2.565, 21.398], [3.395, 1.306, 13.158], [0.802, 4.001, 16.437], [0.504, 6.069, 21.402], [3.036, 2.563, 21.597], [5.798, 4.321, 23.354], [-0.15, 0.954, 16.43], [3.358, 0.812, 23.41], [0.756, 6.039, 15.943], [7.006, 4.292, 19.833], [1.952, 2.216, 17.923], [6.432, 5.304, 14.963], [7.172, 0.817, 21.888], [4.457, 4.715, 19.483], [8.283, 6.067, 21.601], [5.797, 7.81, 23.35], [4.241, 5.562, 15.869], [7.169, 4.317, 21.882], [1.039, 8.812, 17.931], [4.504, 2.564, 22.986], [2.115, 7.924, 19.66], [5.758, 2.57, 21.404], [9.966, 8.096, 19.298], [0.548, 7.816, 23.364], [5.758, 9.56, 21.397], [1.92, 4.314, 21.881], [1.921, 0.813, 21.883], [7.767, 9.234, 17.375], [2.504, 4.813, 14.735], [7.621, 5.271, 16.483], [9.593, 2.318, 17.78], [2.235, 3.842, 11.981], [0.15, 7.743, 16.62], [1.896, 5.505, 12.944], [10.182, 10.302, 18.164], [7.988, 4.589, 12.954], [3.034, 9.628, 17.853], [1.213, 1.797, 15.059], [3.734, 3.276, 13.277], [2.399, 0.298, 14.808], [5.43, 9.961, 18.468], [5.904, 8.931, 10.451], [2.522, 3.09, 16.152], [4.479, 10.634, 17.097], [1.285, 10.069, 16.15], [2.813, 0.819, 11.508], [5.962, 2.509, 16.104], [6.67, 0.184, 12.264], [6.783, 6.502, 10.156]]}, "run_times": ["melt and quench of 2 cells with the learned potential PET-MAD, 64 runs (166 atoms): 2,293 to 5,733 s each on 4 vCPUs (AMD EPYC, Intel Xeon).", "r²SCAN relaxation, 127 runs (166 atoms): 90 to 1,188 s each on 16 vCPUs (AMD EPYC, Intel Xeon).", "HSE06 single point, 4 runs (166 atoms): 429 to 590 s each on 16 vCPUs (AMD EPYC)."]}